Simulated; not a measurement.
{"material": "amorphous SiO₂/largely crystalline HfO₂ with an oxide layer of 75% Yb and 25% Sr", "family": "dipole layers between amorphous silica and largely crystalline hafnia", "design": {"dopant": "Yb", "codopant": "Sr", "share": 25}, "added_cations_1e14_per_cm2": {"Sr": 1.81, "Yb": 5.44}, "method": "Learned potentials made this structure. NEP89 quenched the two films, and PET-MAD relaxed them, and then, with every mass set to 25 u, melted the middle of the stack at 5000 K, held it at 3200 K for 4.5 ps, cooled it to 1400 K in 9 ps and then to 100 K, and relaxed it. r²SCAN in VASP at 420 eV (PAW, Γ point, dipole correction) then relaxed it for up to 12 steps, towards 0.12 eV/Å. Atoms tagged 0 stayed where the potentials put them, and those tagged 2 moved as one body. A threshold shift is the vacuum step of a blank, which is the same stack with a layer of HfO₂, less this stack's. The learned potential is poor for open 4f shells, so it melted Lu in place of Yb, and only the DFT relaxation tells the two apart. There Yb is trivalent, with its 4f electrons held in the core, so their levels are left out of the gap. Our DFT code has no PAW file of Eu, Gd or Yb with 4f in the core, so VASP calculated these cells. The undoped ones are our DFT code's.", "check_against_measurements": "This method missed its check: for six elements, differences between mean shifts were 0.32 V off, where 0.25 was allowed and predicting no change gives 0.44. That supports a large change's direction, and not its size. The other quantities are unchecked. Measured with Sr alone, in other stacks: the most negative of five caps of unknown dose (Kirsch et al., Applied Physics Letters, 2008), whose shifts were 0.25 to 0.6 V in size (Sivasubramani et al., VLSI Symposium 2007). No measured shift was compared for Yb.", "limits": "There is no silicon channel, gate metal or fixed charge, and the layer was put at the interface by hand. The potentials have no explicit long-range electrostatics. PET-MAD's energies favour large dipoles more than r²SCAN's do, so it probably exaggerates differences between layers. The slab's free faces can set its gap. The melt's height is fixed by an assumed volume for each oxide, which the added thickness mostly repeats.", "note": "This is one small glass. Its step scatters from glass to glass by 0.6 to 1.2 V, depending on the layer, so only the mean of many is a prediction. A state's shares are of its weight inside VASP's PAW spheres, and another division would give other shares.", "zero_of_the_shifts": "The blank only adds HfO₂ to HfO₂, which should shift nothing, yet its vacuum step lies 0.26 ± 0.05 V from that of the stack with no layer, for an unknown cause. So the zero of these shifts is unsure by about that much, and those from the blank were mostly more negative than the measured ones.", "threshold_shift_of_all_cells_V": {"mean": -0.468, "standard_error": 0.078, "cells": 127, "mean_from_the_stack_with_no_layer": -0.205}, "r2SCAN": {"vacuum_step_hafnia_less_silica_eV": -1.794, "slab_gap_eV": 4.348, "highest_filled_state_shares": {"Si": 0.0, "O": 0.92, "Hf": 0.06, "Yb": 0.02, "Sr": 0.0}, "lowest_empty_state_shares": {"Si": 0.0, "O": 0.13, "Hf": 0.86, "Yb": 0.01, "Sr": 0.0}, "threshold_shift_V": -0.511, "largest_force_left_eV_per_angstrom": 0.153, "dopants": {"Sr": {"effective_coordination_number": 5.83, "oxygen_bond_angstrom": 2.522, "share_of_its_oxygens_on_Si": 0.83, "share_of_its_oxygens_on_Hf": 0.33}, "Yb": {"effective_coordination_number": 5.9, "oxygen_bond_angstrom": 2.236, "share_of_its_oxygens_on_Si": 0.52, "share_of_its_oxygens_on_Hf": 0.65}}, "Si_O_Si_bridges": 39, "oxygens_on_one_Si": 18, "O_O_bonds": 0}, "structure_from_the_learned_potentials": {"cell_angstrom": [10.5, 10.5, 29.0], "elements": "Si O Si Si Si O O Si O O Si O O O O O Si O Si O O O O Si O Si Si O O O O Si O O O Si Si Si O O O Si Si Si Si O Si O O O O O O Si O O Si O O O O O O O O O Si O O Si O O Hf Hf O O O O Hf O Hf O O O O O O O Hf O O O O Hf Hf O O O Hf Hf O O Hf Hf O O O Hf O O O O O O O Hf Hf O Hf O O O O O O O O Hf O Hf O Hf Hf O O Hf O Hf O Hf O Hf Hf O Yb Sr Yb O O Yb O Yb O Yb Yb O O O Sr O O O O", "tags": "0001010000011000011101010110001101000011101101101010110000110100111010112122212111221112112122221221222122112211222122111122111212112112212211111111111111111111111", "positions_angstrom": [[4.517, 4.554, 6.107], [3.075, 4.313, 6.8], [4.161, 9.939, 6.124], [5.926, 1.586, 10.568], [8.043, 7.101, 6.19], [4.576, 0.745, 10.072], [4.951, 3.144, 5.451], [3.866, 0.668, 8.605], [1.1, 3.578, 8.467], [8.564, 9.489, 8.556], [5.426, 1.963, 6.468], [9.851, 10.195, 10.65], [9.506, 4.074, 13.001], [9.339, 2.092, 8.195], [1.422, 2.11, 6.36], [8.844, 5.83, 5.593], [1.598, 0.598, 6.941], [0.596, 7.816, 19.937], [1.506, 0.861, 13.872], [7.312, 0.822, 10.098], [9.036, 8.365, 6.252], [3.766, 7.215, 12.487], [6.899, 2.22, 7.033], [6.016, 4.554, 10.566], [2.257, 0.732, 8.419], [4.852, 6.082, 12.881], [8.303, 9.996, 10.078], [7.51, 6.721, 7.688], [4.508, 1.939, 7.822], [8.569, 0.456, 6.299], [7.608, 8.873, 10.985], [3.077, 9.141, 14.965], [5.689, 4.797, 7.214], [1.434, 8.421, 11.553], [2.621, 10.382, 5.905], [6.006, 6.187, 7.986], [9.541, 4.578, 6.309], [8.461, 1.982, 6.814], [1.96, 8.253, 14.124], [5.9, 5.818, 9.556], [2.539, 9.56, 16.453], [9.264, 9.726, 7.088], [2.148, 7.425, 12.633], [0.292, 9.594, 11.829], [1.624, 3.633, 6.914], [3.064, 0.229, 14.284], [9.491, 5.6, 16.036], [5.227, 0.574, 5.653], [4.61, 5.157, 14.244], [0.638, 4.596, 6.05], [8.995, 6.379, 11.824], [5.017, 7.252, 7.266], [7.194, 1.935, 15.07], [4.153, 4.227, 15.527], [9.304, 4.631, 7.942], [4.519, 5.859, 5.116], [5.155, 7.275, 5.639], [0.322, 10.137, 7.133], [5.794, 3.097, 9.914], [4.3, 2.631, 15.235], [6.736, 7.377, 5.255], [9.785, 8.951, 12.948], [4.384, 8.617, 5.218], [4.37, 9.854, 7.764], [6.332, 6.671, 13.045], [9.813, 3.932, 10.373], [9.058, 4.78, 11.579], [8.979, 3.137, 5.792], [7.399, 0.718, 19.178], [10.008, 3.449, 8.828], [0.454, 0.165, 14.89], [7.459, 4.407, 11.319], [3.653, 2.828, 22.364], [2.191, 6.41, 19.833], [8.896, 1.417, 21.878], [3.655, 1.456, 23.838], [1.906, 3.946, 22.061], [5.115, 1.781, 18.117], [0.154, 2.831, 22.359], [7.862, 10.002, 16.716], [5.468, 0.781, 19.849], [7.156, 3.322, 17.788], [5.402, 1.417, 21.878], [3.651, 6.716, 23.809], [5.448, 9.441, 19.204], [0.617, 5.548, 18.773], [6.769, 2.823, 20.298], [1.908, 9.202, 22.05], [9.394, 6.627, 19.353], [1.957, 2.397, 17.794], [7.154, 4.276, 23.882], [6.024, 7.46, 16.956], [3.65, 4.274, 23.884], [0.157, 8.086, 22.33], [5.402, 5.424, 23.448], [8.902, 3.943, 22.067], [0.385, 0.038, 19.336], [3.659, 9.512, 23.868], [8.906, 0.161, 23.456], [1.612, 9.124, 18.33], [5.401, 3.944, 22.072], [0.156, 4.276, 23.876], [7.156, 8.082, 22.334], [1.673, 4.322, 17.552], [0.153, 6.716, 23.802], [5.399, 6.671, 21.856], [3.714, 2.367, 20.241], [8.541, 2.868, 19.312], [5.411, 9.2, 22.053], [1.906, 6.676, 21.852], [1.392, 2.449, 14.078], [4.945, 4.879, 11.761], [7.151, 1.458, 23.839], [0.158, 9.513, 23.868], [0.156, 1.457, 23.829], [9.002, 10.022, 18.447], [3.658, 8.083, 22.331], [7.151, 6.716, 23.81], [6.911, 1.409, 16.997], [2.782, 7.416, 18.073], [2.566, 4.63, 15.765], [9.086, 1.635, 17.686], [8.898, 6.672, 21.852], [7.16, 9.513, 23.873], [6.636, 9.611, 13.649], [8.45, 4.895, 19.332], [10.429, 9.007, 17.268], [1.905, 5.424, 23.44], [8.097, 4.976, 15.537], [7.151, 2.83, 22.365], [0.098, 2.743, 20.115], [6.507, 8.852, 15.553], [8.903, 5.424, 23.442], [1.572, 5.952, 12.67], [8.372, 8.332, 19.332], [5.409, 0.162, 23.457], [1.909, 1.419, 21.876], [7.901, 7.94, 12.695], [8.906, 9.201, 22.05], [1.909, 0.162, 23.454], [3.595, 7.798, 20.306], [1.744, 1.567, 19.734], [4.847, 7.667, 18.617], [10.478, 6.39, 15.036], [3.536, 1.074, 16.787], [9.645, 2.115, 15.386], [5.54, 0.877, 13.971], [2.926, 0.12, 18.808], [5.703, 5.96, 19.129], [6.97, 5.5, 17.372], [4.502, 8.496, 14.936], [10.188, 8.594, 15.106], [5.432, 0.171, 16.101], [0.907, 4.598, 14.002], [5.073, 3.881, 19.132], [3.048, 4.765, 19.027], [4.994, 4.586, 16.851], [8.182, 7.93, 14.814], [6.963, 3.97, 13.7], [5.905, 1.821, 12.165], [1.172, 0.357, 12.375], [10.463, 4.274, 16.346], [9.049, 6.5, 17.323]]}, "structure_after_r2SCAN": {"cell_angstrom": [10.5, 10.5, 29.0], "elements": "Si O Si Si Si O O Si O O Si O O O O O Si O Si O O O O Si O Si Si O O O O Si O O O Si Si Si O O O Si Si Si Si O Si O O O O O O Si O O Si O O O O O O O O O Si O O Si O O Hf Hf O O O O Hf O Hf O O O O O O O Hf O O O O Hf Hf O O O Hf Hf O O Hf Hf O O O Hf O O O O O O O Hf Hf O Hf O O O O O O O O Hf O Hf O Hf Hf O O Hf O Hf O Hf O Hf Hf O Yb Sr Yb O O Yb O Yb O Yb Yb O O O Sr O O O O", "tags": "0001010000011000011101010110001101000011101101101010110000110100111010112122212111221112112122221221222122112211222122111122111212112112212211111111111111111111111", "positions_angstrom": [[4.517, 4.554, 6.107], [3.075, 4.313, 6.8], [4.161, 9.939, 6.124], [5.887, 1.467, 10.586], [8.043, 7.101, 6.19], [4.526, 0.668, 10.084], [4.951, 3.144, 5.451], [3.866, 0.668, 8.605], [1.1, 3.578, 8.467], [8.564, 9.489, 8.556], [5.426, 1.963, 6.468], [9.728, 10.0, 10.696], [9.348, 3.809, 12.976], [9.339, 2.092, 8.195], [1.422, 2.11, 6.36], [8.844, 5.83, 5.593], [1.598, 0.598, 6.941], [0.334, 7.264, 19.847], [1.335, 0.472, 13.893], [7.257, 0.683, 10.146], [9.036, 8.365, 6.252], [3.528, 6.874, 12.381], [6.899, 2.22, 7.033], [5.965, 4.423, 10.495], [2.257, 0.732, 8.419], [4.646, 5.784, 12.817], [8.206, 9.838, 10.088], [7.51, 6.721, 7.688], [4.508, 1.939, 7.822], [8.569, 0.456, 6.299], [7.474, 8.669, 10.912], [2.859, 8.681, 14.903], [5.689, 4.797, 7.214], [1.163, 8.045, 11.492], [2.621, 10.382, 5.905], [6.006, 6.187, 7.986], [9.541, 4.578, 6.309], [8.461, 1.982, 6.814], [1.721, 7.849, 14.038], [5.9, 5.74, 9.544], [2.312, 9.039, 16.395], [9.264, 9.726, 7.088], [1.91, 7.038, 12.538], [0.111, 9.277, 11.83], [1.624, 3.633, 6.914], [2.876, -0.19, 14.313], [9.254, 5.162, 15.945], [5.227, 0.574, 5.653], [4.355, 4.77, 14.119], [0.638, 4.596, 6.05], [8.858, 6.205, 11.879], [5.017, 7.252, 7.266], [6.933, 1.536, 15.024], [3.916, 3.82, 15.409], [9.304, 4.631, 7.942], [4.519, 5.859, 5.116], [5.155, 7.275, 5.639], [0.322, 10.137, 7.133], [5.795, 2.947, 9.877], [4.045, 2.217, 15.128], [6.736, 7.377, 5.255], [9.555, 8.699, 12.937], [4.384, 8.617, 5.218], [4.37, 9.854, 7.764], [6.103, 6.423, 13.022], [9.782, 3.875, 10.374], [8.965, 4.62, 11.597], [8.979, 3.137, 5.792], [7.106, 0.173, 19.069], [10.008, 3.449, 8.828], [0.286, -0.236, 14.902], [7.383, 4.254, 11.278], [3.362, 2.211, 22.257], [1.914, 5.864, 19.729], [8.605, 0.8, 21.772], [3.364, 0.838, 23.732], [1.614, 3.328, 21.955], [4.834, 1.279, 18.031], [-0.137, 2.214, 22.253], [7.595, 9.563, 16.634], [5.19, 0.261, 19.739], [6.835, 2.857, 17.754], [5.11, 0.8, 21.771], [3.36, 6.098, 23.703], [5.097, 8.932, 19.101], [0.348, 5.0, 18.684], [6.486, 2.263, 20.213], [1.617, 8.585, 21.943], [9.144, 6.116, 19.254], [1.683, 1.899, 17.7], [6.862, 3.659, 23.776], [5.79, 7.024, 16.886], [3.359, 3.656, 23.778], [-0.135, 7.468, 22.224], [5.11, 4.806, 23.341], [8.611, 3.326, 21.961], [0.092, -0.492, 19.244], [3.368, 8.894, 23.762], [8.615, -0.456, 23.349], [1.321, 8.614, 18.234], [5.11, 3.326, 21.966], [-0.136, 3.659, 23.77], [6.865, 7.465, 22.228], [1.415, 3.816, 17.454], [-0.139, 6.098, 23.695], [5.108, 6.053, 21.749], [3.425, 1.824, 20.15], [8.256, 2.394, 19.231], [5.119, 8.583, 21.946], [1.614, 6.058, 21.745], [1.198, 2.057, 14.076], [4.835, 4.648, 11.647], [6.859, 0.84, 23.733], [-0.134, 8.896, 23.762], [-0.136, 0.84, 23.723], [8.715, 9.518, 18.361], [3.366, 7.466, 22.225], [6.859, 6.099, 23.704], [6.644, 0.953, 16.926], [2.482, 6.904, 17.995], [2.337, 4.22, 15.701], [8.787, 1.195, 17.611], [8.606, 6.055, 21.746], [6.869, 8.895, 23.767], [6.398, 9.266, 13.59], [8.204, 4.388, 19.246], [10.154, 8.527, 17.177], [1.614, 4.806, 23.334], [7.851, 4.547, 15.459], [6.86, 2.212, 22.258], [-0.195, 2.18, 20.034], [6.263, 8.423, 15.472], [8.612, 4.806, 23.336], [1.35, 5.56, 12.596], [8.133, 7.827, 19.225], [5.117, -0.456, 23.35], [1.618, 0.802, 21.77], [7.666, 7.714, 12.641], [8.614, 8.583, 21.944], [1.618, -0.456, 23.348], [3.346, 7.186, 20.216], [1.452, 1.032, 19.628], [4.553, 7.147, 18.499], [10.262, 5.986, 14.991], [3.269, 0.583, 16.716], [9.381, 1.686, 15.299], [5.302, 0.546, 13.915], [2.612, -0.381, 18.696], [5.424, 5.454, 19.014], [6.716, 5.035, 17.287], [4.279, 8.017, 14.847], [9.987, 8.173, 15.032], [5.184, -0.265, 15.999], [0.741, 4.208, 13.968], [4.813, 3.36, 19.047], [2.794, 4.243, 18.903], [4.774, 4.17, 16.72], [7.965, 7.576, 14.734], [6.766, 3.612, 13.581], [5.826, 1.641, 12.194], [1.073, -0.034, 12.39], [10.231, 3.83, 16.225], [8.802, 6.019, 17.253]]}, "run_times": ["melt and quench of 2 cells with the learned potential PET-MAD, 64 runs (163 atoms): 2,283 to 5,986 s each on 4 vCPUs (AMD EPYC, Intel Xeon).", "r²SCAN relaxation in VASP, 127 runs (163 atoms): 1,312 to 5,011 s each on 16 vCPUs (AMD EPYC, Intel Xeon).", "HSE06 single point in VASP, 4 runs (163 atoms): 970 to 1,998 s each on 16 vCPUs (AMD EPYC)."]}